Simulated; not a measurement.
{"formula": "Nb3S4", "space_group": "P6_3/m", "property": "electric field gradients and quadrupole couplings", "method": {"name": "r²SCAN", "program": "dft", "known_error": "In our tests on 74 crystals, 83 quadrupole couplings of various elements lay typically 10% from the measured ones, and within 25% four times in five, though small ones can be far off."}, "notes": ["The gradients are for atoms at rest. Vzz is the tensor's principal value of largest size. A coupling is the size of eQVzz/h, for the isotope's tabulated quadrupole moment Q (Stone, IAEA, INDC(NDS)-0833, 2021). A site's number counts its element's sites in the structure's order."], "caution": "Some of these results are doubtful; see the notes after them.", "values": {"sites": {"Nb": {"Vzz_1e21_V_per_m2": -4.48, "asymmetry": 0.27, "Vzz_axis": "at right angles to c (towards a neighbouring S)", "isotope": "93Nb", "quadrupole_coupling_size_MHz": 34.7, "highest_NQR_line_MHz": 5.75}, "S1": {"Vzz_1e21_V_per_m2": 1.5, "asymmetry": 0.0, "isotope": "33S", "quadrupole_coupling_size_MHz": 2.52, "highest_NQR_line_MHz": 1.26}, "S2": {"Vzz_1e21_V_per_m2": 1.94, "asymmetry": 0.02, "isotope": "33S", "quadrupole_coupling_size_MHz": 3.25, "highest_NQR_line_MHz": 1.63}}}, "structure": {"cell": {"a": 9.648, "c": 3.385}, "sites": [["Nb", "6h", 0.4852, 0.1117, 0.25], ["S", "2c", "1/3", "2/3", 0.25], ["S", "6h", 0.3461, 0.2882, 0.25]], "relaxed_in": "r²SCAN", "starting_structure": "a calculated one from the Materials Project"}, "ground_state": {"method": "r²SCAN", "program": "dft", "energy_above_hull_meV_per_atom": 0, "magnetic_order": "none"}, "notes_on_the_results": {"notes": ["By Löwdin's projections, Nb's d orbitals hold 4.22 electrons, and dxy + dx²−y² − (dxz + dyz)/2 − dz² is −0.20, with z along the axis of Vzz. These counts move charge from anions to cations, so they compare only between sites with like neighbours, and to about 0.03 electron. A positive imbalance makes Vzz more positive, but uneven p orbitals, which aren't counted, often outweigh it.", "At S1 and S2, a coarser mesh of k-points may change the gradient by up to a quarter, or by 0.04 × 10²¹ V/m² where it is small."]}, "run_times": {"this_property": ["r²SCAN single point with electric field gradients, 2 runs (14 atoms): 6 s (375 k-points) and 8 s (931 k-points) on 16 vCPUs.", "r²SCAN single point (14 atoms, 375 k-points): 7 s on 16 vCPUs (Intel Xeon).", "Together these used 5.6 vCPU-minutes."]}}